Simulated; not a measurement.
{"formula": "NaCa2Al2(PO4)2(OH)F4·2H2O", "space_group": "P2_1/m", "property": "Bader charges", "method": {"name": "r²SCAN, with Bader's analysis of the density", "program": "our DFT code", "known_error": "In our tests on over 100 crystals, our DFT code's and VASP's mean charges of an element differed by 0.01 e in the median, and by about 0.3 e at most, in perchlorates, where our DFT code's match a calculation with all the electrons."}, "notes": ["Sites are numbered by element in the order of the structure's list, and are given only where an element's atoms differ by 0.05 e or more.", "A Bader charge is not an oxidation state: in a salt it's usually smaller, and in an alloy it also counts how the atoms share the space.", "Our own script averages the atoms' charges, and gives any maximum of the density on a bond between two like atoms of a non-metal or metalloid to those atoms.", "The remaining notes are on the crystal's structure and ground state.", "The gap in r²SCAN is typically 20 to 30% too narrow, by our tests."], "values": {"mean_charges_e": {"Na": 0.9, "Ca": 1.69, "Al": 2.62, "H": 0.65, "P": 3.88, "O": -1.55, "F": -0.88}, "charges_of_unlike_sites_e": {"O1": -1.58, "O2": -1.55, "O3": -1.58, "O4": -1.59, "O5": -1.49, "O6": -1.36, "O7": -1.62, "O8": -1.63}, "mean_basin_volumes_Å3": {"Na": 8.2, "Ca": 11.6, "Al": 3.1, "H": 1.4, "P": 2.8, "O": 14.7, "F": 13.4}}, "structure": {"cell": {"a": 5.434, "b": 10.684, "c": 9.465, "beta": 105.44}, "sites": [["Na", "2e", 0.2077, 0.25, 0.1886], ["Ca", "4f", 0.2415, 0.5828, 0.645], ["Al", "4f", 0.2257, 0.5938, 0.2418], ["H", "2e", 0.9642, 0.25, 0.6416], ["H", "4f", 0.1729, 0.5184, 0.9387], ["H", "4f", 0.2268, 0.1214, 0.895], ["P", "2e", 0.3697, 0.25, 0.5448], ["P", "2e", 0.6417, 0.25, 0.0097], ["O", "2e", 0.0816, 0.25, 0.4724], ["O", "2e", 0.3517, 0.25, 0.9741], ["O", "2e", 0.5219, 0.25, 0.4291], ["O", "2e", 0.7646, 0.25, 0.1763], ["O", "2e", 0.8977, 0.25, 0.728], ["O", "4f", 0.1326, 0.0421, 0.8558], ["O", "4f", 0.2612, 0.6337, 0.0565], ["O", "4f", 0.4414, 0.1317, 0.6443], ["F", "4f", 0.1401, 0.5317, 0.4035], ["F", "4f", 0.3396, 0.0587, 0.214]], "relaxed_in": "r²SCAN", "starting_structure": "a measured one from the Crystallography Open Database"}, "ground_state": {"method": "r²SCAN", "program": "our DFT code", "energy_above_hull_meV_per_atom": 0, "magnetic_order": "none"}, "run_times": {"this_property": ["Our DFT code, r²SCAN single point with Bader charges (54 atoms, 72 k-points): 32 s on 16 vCPUs (AMD EPYC)."]}}